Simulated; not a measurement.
{"formula": "Li3NpS4", "space_group": "P2/c", "property": "refractive index and optical absorption", "method": {"name": "r²SCAN by independent particles, moved to HSE06's gap, without excitons, local fields, phonons or spin–orbit coupling", "program": "dft", "known_error": "We have no test on magnets, and in our tests on 54 other crystals with direct gaps over 1.2 eV, it missed the refractive index measured below the gap by 3% on average."}, "notes": ["In a magnet one shift for all transitions is crude, and those within an ion's own shell, which colour many such crystals, are missing. With Np, spin–orbit coupling could lower the edge by anything from almost nothing to about 1.2 eV, and no value from this spectrum is corrected for that. If p, d or f levels of Np form a band edge, spin–orbit coupling mixes them, which can brighten a weak or forbidden transition, though not one that parity forbids, and can shrink the spread between polarisations. r²SCAN misplaces the f levels of Np, so the transitions from or to them are unreliable.", "Spin–orbit coupling, which is left out, splits a partly filled f shell, and may change the gap and this spectrum markedly.", "The onsets share the error of HSE06's gap. We have no test on such magnets, and in our tests on four magnetic dioxides of actinides HSE06 missed the measured gap by 0.3 eV on average.", "The remaining notes are on the crystal's structure and ground state.", "A partly filled 5f shell has several states in r²SCAN, and a calculation can end in one that is up to 0.1 eV per atom above the lowest, with another gap and another ranking of the magnetic orders.", "The ground state's moments on neptunium are the spins alone, without the orbital moments that spin–orbit coupling brings. The real moments on neptunium, and their order, may be quite different, or they may vanish.", "r²SCAN puts the filled 5f levels of neptunium too high and the empty ones too low, so the real gap may be much wider than r²SCAN's.", "With spin–orbit coupling a gap in r²SCAN is usually too narrow, so it needn't be nearer the real one than the gap without.", "r²SCAN can choose the wrong magnetic order, or give one to a crystal that really has none."], "caution": "Some of these results are doubtful; see the notes after them.", "values": {"refractive_index_at_long_wavelengths": 3.02, "electronic_permittivity": 9.12, "refractive_index_at_589_nm": 2.89, "refractive_index_at_589_nm_by_polarisation": {"at 3° from c": 1.97, "along b": 3.3, "nearly perpendicular to the bc plane": 3.28}, "birefringence_at_long_wavelengths": 0.819, "birefringence_at_589_nm": 1.334, "abbe_number": null, "onset_of_direct_absorption_at_1_per_μm_eV": 1.2, "onset_above_band_gap_eV": 0.21, "onset_of_direct_absorption_at_10_per_μm_eV": 1.37, "direct_absorption_at_589_nm_per_μm": 17, "efficiency_of_an_ideal_solar_cell_0.5_μm_thick_by_direct_absorption_percent": 25.3}, "structure": {"cell": {"a": 6.459, "b": 7.55, "c": 6.606, "beta": 110.25}, "sites": [["Li", "2e", 0, 0.1047, 0.25], ["Li", "2e", 0, 0.641, 0.25], ["Li", "2f", 0.5, 0.8827, 0.25], ["Np", "2f", 0.5, 0.3581, 0.25], ["S", "4g", 0.2469, 0.1273, 0.0119], ["S", "4g", 0.2624, 0.3862, 0.5005]], "relaxed_in": "r²SCAN", "starting_structure": "a calculated one from the Alexandria database"}, "ground_state": {"method": "r²SCAN", "program": "dft", "energy_above_hull_meV_per_atom": 42, "magnetic_order": "antiferromagnetic"}, "notes_on_the_results": {"notes": ["Every transition is moved up by 0.56 eV, which makes the least direct gap 1.20 eV, as in HSE06. The band gap in HSE06 is 0.99 eV, and without phonons nothing is absorbed between the two.", "The transition across r²SCAN's least direct gap is weak: its Kane energy 2|p|²/m is 0.05 eV, as a mean over polarisations. No transition at that point up to 3.0 eV higher has a mean Kane energy of 1 eV.", "Some polarisation reaches 1 per μm at 1.20 eV, and at 1.62 eV all of them do, a spread of 0.42 eV. The first polarisation lies along b and the last nearly perpendicular to the bc plane, 90° apart.", "Up to 8 eV, the mean ε₂, smoothed by 0.1 eV, has peaks of 12 at 1.5 eV, 5.7 at 3.3 eV and 4.7 at 6.3 eV.", "Light of 589 nm lies above the direct gap, so the index there is the real part of a complex one, which we haven't tested and which can change fast with the wavelength. The mean index rises by 0.0132 from 656 to 486 nm, for an Abbe number of 143.3, which doesn't count, since the crystal absorbs at or near those wavelengths.", "Sunlight (AM1.5G) offers 48.9 mA/cm² above the band gap of 0.99 eV, of which a film 500 nm thick on a mirror, with no reflection at its front, absorbs 39.5 by direct transitions. With only the radiative loss of a perfect absorber with that gap, a film's efficiency would be 25.3%."]}, "run_times": {"this_property": ["HSE06 single point with band energies, 2 runs (32 atoms, 18 k-points, bands at 9 k-points, spin-polarised): 9.2 to 16 min each on 32 vCPUs.", "PBEsol+U single point, 2 runs (32 atoms, 4 k-points, spin-polarised): 17 to 21 s each on 4 vCPUs (Intel Xeon).", "PBEsol+U search for the lowest filling of the orbitals (32 atoms, 4 k-points, spin-polarised, light settings): 37 s on 4 vCPUs (Intel Xeon).", "r²SCAN single point with independent-particle optics, 2 runs (32 atoms, 72 k-points, spin-polarised): 79 s (1 k-point for the optics, 92 empty bands) and 53 min (166 empty bands, k·p interpolation between the k-points) on 16 vCPUs (Intel Xeon).", "Together these used 28 vCPU-hours."]}}